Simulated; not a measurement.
{"formula": "Li2CdSb", "space_group": "Fm-3m", "property": "relaxed structure and formation energy", "method": {"name": "r²SCAN", "program": "dft", "known_error": "On compounds other than oxides and halides in our tests, it missed measured formation enthalpies by 0.06 eV per atom and volumes by 1.6% on average. Its competing phases and elements may have used one too. Put on one zero, their energies agreed within 0.13 meV per atom in nine of ten, but about one magnetic run in fifty ended in another state."}, "notes": ["A learned potential took the relaxation's first steps, and DFT finished it. No distortion of lower symmetry was looked for, except any that an order of spins or orbitals brings, so the crystal may be unstable against one.", "The values with spin–orbit coupling rest on a further run, with no atom moved. All the others leave it out.", "The hull is built from a list of measured and predicted phases of these elements, in the same method. Most of those were relaxed by a learned potential and then loosely by DFT, which in a few left the potential's cell as it was.", "The states at the Fermi level are averaged over about 0.1 eV.", "The formation energy is relative to bcc Li, hcp Cd and rhombohedral Sb.", "Our list of phases has no other structure of this formula, so none was compared."], "values": {"formation_energy_eV_per_atom": -0.441, "energy_above_hull_meV_per_atom": 112, "cohesive_energy_eV_per_atom": 2.13, "band_gap_eV": 0.0, "states_at_fermi_level_per_eV_per_atom": 0.24, "unenhanced_sommerfeld_coefficient_mJ_per_K2_per_mol_of_atoms": 0.55, "density_g_per_cm3": 5.32, "volume_Å3_per_atom": 19.36, "magnetic_order": "none", "formation_energy_with_spin_orbit_eV_per_atom": -0.44, "band_gap_with_spin_orbit_eV": 0.0, "states_at_fermi_level_with_spin_orbit_per_eV_per_atom": 0.24, "dimensions_of_bonding": 3, "is_polar": false, "nearest_neighbours_Å": {"Li–Cd": 2.93, "Li–Sb": 2.93}, "neighbours": {"Li": "4 Sb at 2.93 Å, 4 Cd at 2.93 Å and 6 Li at 3.38 Å", "Cd": "8 Li at 2.93 Å and 6 Sb at 3.38 Å", "Sb": "8 Li at 2.93 Å and 6 Cd at 3.38 Å"}, "lowest_mixture_of_other_formulas": [{"formula": "Li4CdSb2", "space_group": "Pmn2_1", "share_of_atoms": 0.875, "formation_energy_eV_per_atom": -0.632, "structure_is_from": "our own calculations"}, {"formula": "Cd", "share_of_atoms": 0.125}], "energy_above_that_mixture_meV_per_atom": 112}, "structure": {"cell": {"a": 6.766}, "sites": [["Li", "8c", 0.25, 0.25, 0.25], ["Cd", "4a", 0, 0, 0], ["Sb", "4b", 0.5, 0.5, 0.5]], "relaxed_in": "r²SCAN", "before_relaxation": {"source": "a calculated one from the Materials Project", "space_group": "Fm-3m", "cell": {"a": 6.818}, "sites": [["Li", "8c", 0.25, 0.25, 0.25], ["Cd", "4a", 0, 0, 0], ["Sb", "4b", 0.5, 0.5, 0.5]]}}, "notes_on_the_results": {"notes": ["The relaxed crystal is itself among the listed phases, one from the Materials Project, and the Materials Project or the COD lists a sample in its space group.", "No moments survive from a start with parallel spins."]}, "run_times": {"relaxation_and_ground_state": ["r²SCAN single point, 3 runs (4 atoms): from 3 s (432 k-points, spin-polarised, light settings) to 7 s (432 k-points, light settings) on 4 vCPUs, summing to 17 s.", "r²SCAN relaxation, 2 runs (4 atoms, 4 steps): 4 s (8×8×8 k-mesh) and 12 s (14×14×14 k-mesh) on 4 vCPUs.", "r²SCAN single point with band energies (4 atoms, 8×8×8 k-mesh, bands at 108 k-points): 4 s on 4 vCPUs (AMD EPYC 9R45).", "r²SCAN single point with density of states (4 atoms, 12×12×12 k-mesh): 7 s on 4 vCPUs (Intel Xeon Platinum 8488C).", "r²SCAN+SOC single point with density of states (4 atoms, 12×12×12 k-mesh): 5 s on 16 vCPUs (AMD EPYC).", "Together these used 4.3 vCPU-minutes."]}}